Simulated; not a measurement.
{"formula": "Sr2SbCl", "space_group": "I4_1/amd", "property": "Mössbauer parameters", "of": {"nucleus": "121Sb"}, "method": {"name": "r²SCAN+rVV10", "program": "dft", "known_error": "In our tests its isomer shifts missed 16 measured ones by 0.5 mm/s on average, and its quadrupole couplings missed 83 measured ones of various elements, three of them Sb's, by 10% in the median."}, "notes": ["The parameters are for atoms at rest. Velocities are for the γ ray of 37.13 keV. The coupling is eQVzz, for the ground level's tabulated quadrupole moment Q of −543 mb (Stone, IAEA, INDC(NDS)-0833, 2021).", "The isomer shift is against InSb, from the density at the nucleus by a straight line that is fitted to the measured shifts of 16 sites. In our tests that line put InSb itself at +0.47 mm/s, and not at zero. How well it ranks similar crystals hasn't been tested.", "Spin–orbit coupling is left out, which can move the gradients at and beside Sb. In our tests it moved some heavy elements' by next to nothing, and Bi's in Bi₂Se₃ by over half.", "The remaining notes are on the crystal's structure and ground state.", "Without spin–orbit coupling, a narrow gap in r²SCAN+rVV10 of a compound of Sb, Te, Hg or Tl can be too wide as well as too narrow."], "structure": {"origin_choice": 2, "cell": {"a": 6.452, "c": 13.061}, "sites": [["Sr", "8e", 0, 0.25, 0.1216], ["Sb", "4a", 0, 0.75, 0.125], ["Cl", "4b", 0, 0.25, 0.375]], "relaxed_in": "r²SCAN+rVV10", "starting_structure": "a calculated one from the Alexandria database"}, "values": {"sites": {"Sb": {"isomer_shift_mm_per_s": 1.44, "quadrupole_coupling_mm_per_s": 0.97, "Vzz_1e21_V_per_m2": -2.21, "asymmetry": 0, "Vzz_axis": "along c (towards a neighbouring Sr)"}}}, "ground_state": {"method": "r²SCAN+rVV10", "program": "dft", "energy_above_hull_meV_per_atom": 71, "magnetic_order": "none"}, "notes_on_the_results": {"notes": ["By Löwdin's projections, Sb's valence shell holds 1.46 s and 4.12 p electrons, of which the p orbital along the axis of Vzz holds 1.38 electrons, and the two across it 1.37 each on average. These counts move charge from anions to cations, so they compare only between sites with like neighbours, and to about 0.03 electron. In our tests an imbalance of under 0.2 electron followed the gradient poorly. In a few test crystals an s electron was worth about −19 mm/s of shift, and a p electron +1."]}, "run_times": {"this_property": ["r²SCAN+rVV10 single point with electric field gradients (8 atoms, 147 k-points): 18 s on 4 vCPUs (Intel Xeon).", "r²SCAN+rVV10 single point (8 atoms, 147 k-points): 23 s on 4 vCPUs (Intel Xeon).", "Together these used 2.7 vCPU-minutes."]}}